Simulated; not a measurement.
{"formula": "Fe2Ni", "space_group": "C2/m", "property": "magnetic moments under pressure", "method": {"name": "r²SCAN, from cells of slightly less and more volume with the shape and atoms relaxed, at 0 K", "program": "dft", "known_error": "In our tests of r²SCAN on three strongly magnetic metals, the net moment's fall with pressure was within 12% of the measured one in two of them, but three times too small in YFe₂, and in 29 crystals whose d ln m/d ln V was 1 or more, another meta-GGA found no magnetic order in half, and typically differed by a factor of two in the rest."}, "notes": ["The remaining notes are on the crystal's structure and ground state.", "r²SCAN puts the magnetic metals Cr, Fe and Co too low in energy beside many of their compounds, so one that has been made can seem unstable, most of all where that element is among its competing phases.", "r²SCAN can give a metal moments that are too large, or that the real one lacks, and can choose the wrong order."], "caution": "The crystal's structure or ground state is in some doubt; see the notes after the results.", "values": {"log_moment_slope_with_log_volume": 0.47, "hydrostatic_bulk_modulus_GPa": 187}, "measured": ["Measured on Fe2Ni (alloy, Fm-3m): bulk modulus 101.6 GPa (298 K, adiabatic)."], "structure": {"cell": {"a": 8.916, "b": 2.885, "c": 5.646, "beta": 108.36}, "sites": [["Fe", "2a", 0, 0, 0], ["Fe", "2c", 0, 0, 0.5], ["Fe", "4i", 0.3322, 0, 0.1691], ["Ni", "4i", 0.3378, 0, 0.6717]], "relaxed_in": "r²SCAN", "starting_structure": "a calculated one from the Alexandria database"}, "ground_state": {"method": "r²SCAN", "program": "dft", "energy_above_hull_meV_per_atom": 47, "magnetic_order": "ferromagnetic"}, "notes_on_the_results": {"notes": ["With 2% less and more volume (steps of 0.02 in ln V), and the shape and atoms relaxed, in the same magnetic order, the pressure changes by +3.89 and −3.57 GPa, which is a bulk modulus of 187 GPa. Each 1% of volume changes a by 0.38%, b by 0.23% and c by 0.39%, and the angles too.", "The integral of the spin density's size, which is 2.39 μB per atom, changes by −0.96% when squeezed and by +0.91% when stretched, so d ln m/d ln V is 0.47. The net moment changes by −0.050 and +0.046 μB per formula unit.", "The remaining notes are on the crystal's structure and ground state.", "The crystal's relaxation moved far from the starting structure.", "Another structure of this formula, one from Alexandria in space group Cmcm, lies 10 meV per atom below the crystal."]}, "run_times": {"this_property": ["r²SCAN relaxation in a fixed cell, 9 runs (6 atoms, 1,600 k-points, spin-polarised): from 28 s (1 step) to 50 s (3 steps) on 16 vCPUs (AMD EPYC), summing to 5.5 min."]}}